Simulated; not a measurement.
{"formula": "Ba5Sb2OS", "space_group": "P4/mmm", "property": "electric field gradients and quadrupole couplings", "method": {"name": "r²SCAN+rVV10", "program": "dft", "known_error": "In our tests on 74 crystals, 83 quadrupole couplings of various elements lay typically 10% from the measured ones, and within 25% four times in five, though small ones can be far off."}, "notes": ["The gradients are for atoms at rest. Vzz is the tensor's principal value of largest size. A coupling is the size of eQVzz/h, for the isotope's tabulated quadrupole moment Q (Stone, IAEA, INDC(NDS)-0833, 2021). A site's number counts its element's sites in the structure's order.", "Spin–orbit coupling is left out, which can move the gradients at and beside Sb. In our tests it moved some heavy elements' by next to nothing, and Bi's in Bi₂Se₃ by over half.", "The remaining notes are on the crystal's structure and ground state.", "Without spin–orbit coupling, a narrow gap in r²SCAN+rVV10 of a compound of Sb, Te, Hg or Tl can be too wide as well as too narrow.", "With spin–orbit coupling a gap in r²SCAN+rVV10 is usually too narrow, so it needn't be nearer the real one than the gap without."], "values": {"sites": {"Ba1": {"Vzz_1e21_V_per_m2": -10.1, "asymmetry": 0.0, "isotope": "137Ba", "quadrupole_coupling_size_MHz": 57.8, "highest_NQR_line_MHz": 28.9}, "Ba2": {"Vzz_1e21_V_per_m2": -22.4, "asymmetry": 0.42, "isotope": "137Ba", "quadrupole_coupling_size_MHz": 128, "highest_NQR_line_MHz": 65.7}, "Ba3": {"Vzz_1e21_V_per_m2": -2.12, "asymmetry": 0.0, "isotope": "137Ba", "quadrupole_coupling_size_MHz": 12.1, "highest_NQR_line_MHz": 6.05}, "Sb": {"Vzz_1e21_V_per_m2": -0.23, "asymmetry": 0.0, "Vzz_axis": "along c (towards a neighbouring Ba)", "isotope": "121Sb", "quadrupole_coupling_size_MHz": 3.04, "highest_NQR_line_MHz": 0.913}, "O": {"Vzz_1e21_V_per_m2": 5.55, "asymmetry": 0.0, "isotope": "17O", "quadrupole_coupling_size_MHz": 3.43, "highest_NQR_line_MHz": 1.03}, "S": {"Vzz_1e21_V_per_m2": -5.65, "asymmetry": 0.0, "isotope": "33S", "quadrupole_coupling_size_MHz": 9.48, "highest_NQR_line_MHz": 4.74}}}, "structure": {"cell": {"a": 5.138, "c": 12.299}, "sites": [["Ba", "1a", 0, 0, 0], ["Ba", "2e", 0, 0.5, 0.5], ["Ba", "2h", 0.5, 0.5, 0.2454], ["Sb", "2g", 0, 0, 0.2904], ["O", "1d", 0.5, 0.5, 0.5], ["S", "1c", 0.5, 0.5, 0]], "relaxed_in": "r²SCAN+rVV10", "starting_structure": "a calculated one from the Alexandria database"}, "ground_state": {"method": "r²SCAN+rVV10", "program": "dft", "energy_above_hull_meV_per_atom": 69, "magnetic_order": "none"}, "notes_on_the_results": {"notes": ["By Löwdin's projections, Sb's p orbital along the axis of Vzz holds 1.34 electrons, and the two across it 1.34 each on average. These counts move charge from anions to cations, so they compare only between sites with like neighbours, and to about 0.03 electron. In our tests an imbalance of under 0.2 electron followed the gradient poorly."]}, "run_times": {"this_property": ["r²SCAN+rVV10 single point with electric field gradients (9 atoms, 150 k-points): 10 s on 4 vCPUs (AMD EPYC).", "r²SCAN+rVV10 single point (9 atoms, 150 k-points): 26 s on 4 vCPUs (Intel Xeon).", "Together these used 2.4 vCPU-minutes."]}}